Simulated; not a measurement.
{"material": "amorphous Ca₅₀Si₅₀ oxynitride with 48% N", "family": "silicate glasses and oxynitrides", "design": {"base": "Si", "second": "Ca", "second_percent": 50, "third": null, "third_percent": 0, "fourth": null, "fourth_percent": 0, "nitrogen": 48}, "nominal_atomic_percent": {"Ca": 22.63, "N": 26.28, "O": 28.47, "Si": 22.63}, "method": "One cell of this glass, which learned potentials quenched from the melt and DFT then relaxed. One cell's values scatter about the glass's. Springs kept the hot anions from pairing. So fast a quench leaves more disorder than a real glass has, and the composition may really crystallise or unmix. VASP then calculated the cells in r²SCAN+rVV10 at one k-point, without spin. A cell counts as relaxed if no force is over 0.15 eV/Å. A learned potential proposes how the ions follow a strain or a field, and directions in which it slides are pinned. That can leave one cell's modulus a fifth too high. The moduli are Voigt's averages, an upper bound. Neighbours are counted within 1.32 times the cation's usual distance to its three nearest anions, and their means are over the cations. The mean bond length averages each kind of bond's median. The formation energy is from the elements' crystals and molecules, whose runs had their own cutoff and k-meshes, with no correction. The electrons' responses are plain r²SCAN's. The spectrum is of independent electrons on a finer mesh, with the empty bands raised by HSE06's shift. Tauc's line is fitted where α is 30,000 to 200,000 per cm, and no gap is given where it ends well below the cells' lowest transitions. The index is at 633 nm, from ε∞ in a finite field, with that spectrum's dispersion.", "check_against_measurements": {"summary": "Against measurements on dense films and bulk glasses of oxides and oxynitrides, this method's mean error, and its root-mean-square error in a change, were: density 1% low and 5% (45 cases); Young's modulus 18% low and 21% (29 cases); index 1% high and 3% (34 cases); dielectric constant κ 3% low and 37% (76 cases); Tauc gap 13% low and 23% (31 cases, and 1 with no value). Over amorphous materials of all sorts, they were 1% high and 2% for 50 bond lengths, and 1% high and 13% for 53 coordination numbers. No formation energy or thermal conductivity was compared.", "properties": {"density": {"bar": "met", "least_change_taken_as_resolved": "12%"}, "Young's modulus": {"bar": "missed, with an error in a change of 21% (23% among films), against a bar of 11% and 64% for predicting no change", "least_change_taken_as_resolved": "26%"}, "refractive index": {"bar": "missed, with an error in a change of 4.1% among films, against a bar of 3.5% and 19% for predicting no change", "least_change_taken_as_resolved": "7%"}, "dielectric constant κ": {"bar": "missed, with an error in a change of 37% (45% among films), against a bar of 15% and 90% for predicting no change", "least_change_taken_as_resolved": "45%"}, "Tauc gap": {"bar": "missed, with an error in a change of 23%, against a bar of 9% and 39% for predicting no change", "least_change_taken_as_resolved": "26%"}, "mean bond length": {"bar": "missed, with an error in a change of 2.7% among films, against a bar of 2% and 22% for predicting no change", "least_change_taken_as_resolved": "4%"}, "mean coordination number": {"bar": "missed, with an error in a change of 13% (15% among films), against a bar of 10% and 69% for predicting no change", "least_change_taken_as_resolved": "17%"}}}, "atoms_in_the_cell": {"Ca": 22, "N": 26, "O": 29, "Si": 23}, "density_g_per_cm3": 3.028, "youngs_modulus_gpa": 113.992, "mean_coordination": 5.044, "mean_bond_length_angstrom": 2.147, "formation_energy_ev_per_atom": -2.279, "static_dielectric_constant": 12.546, "refractive_index": 1.894, "tauc_gap_ev": 4.372, "bulk_modulus_gpa": 91.763, "shear_modulus_gpa": 44.082, "electronic_dielectric_constant": 3.481, "hse06_gap_between_levels_at_gamma_ev": 4.126, "failures": [], "structure_from_the_learned_potential": {"cubic_cell_side_angstrom": 10.914, "positions_angstrom": {"Ca": [[8.723, 1.344, 2.907], [4.828, 9.111, 6.179], [7.904, 10.318, 10.807], [5.461, 0.084, 2.707], [7.531, 6.442, 2.163], [5.04, 5.801, 5.987], [10.231, 8.314, 3.229], [7.901, 6.385, 9.213], [2.071, 1.459, 8.846], [2.451, 6.528, 9.43], [10.62, 9.552, 5.979], [5.015, 9.126, 9.472], [10.795, 6.349, 7.254], [8.054, 3.761, 6.99], [2.331, 10.807, 4.134], [4.968, 3.985, 9.746], [1.917, 6.394, 2.018], [10.533, 4.818, 3.79], [1.998, 2.891, 1.423], [2.356, 9.867, 0.375], [10.054, 4.722, 0.508], [0.303, 1.849, 5.612]], "N": [[3.635, 4.326, 3.017], [0.367, 2.881, 10.268], [0.848, 6.905, 4.142], [1.458, 4.353, 8.097], [3.849, 5.497, 0.377], [7.325, 4.028, 9.369], [0.871, 8.735, 8.235], [9.624, 8.868, 10.014], [8.873, 1.408, 9.782], [5.004, 6.916, 2.177], [9.132, 7.965, 6.943], [8.559, 4.229, 2.417], [10.902, 10.619, 3.8], [2.132, 9.13, 5.679], [10.203, 2.61, 7.623], [6.114, 1.445, 9.46], [4.98, 0.45, 6.98], [6.922, 9.808, 8.328], [4.098, 2.183, 4.805], [3.781, 7.253, 4.607], [0.551, 0.129, 9.899], [7.701, 1.331, 7.276], [10.143, 0.972, 1.284], [7.767, 9.943, 5.623], [8.165, 7.606, 4.153], [6.702, 7.41, 6.615]], "O": [[3.722, 2.779, 7.609], [1.487, 3.03, 4.15], [4.096, 2.272, 0.239], [3.648, 8.09, 10.874], [8.955, 5.511, 5.835], [9.447, 7.213, 1.254], [5.764, 8.981, 3.998], [7.71, 10.105, 2.819], [0.275, 9.278, 1.408], [10.004, 5.076, 9.012], [3.055, 4.465, 5.743], [9.047, 1.578, 5.083], [5.588, 10.745, 0.558], [6.512, 1.14, 4.778], [6.139, 7.209, 10.556], [0.724, 4.651, 1.909], [3.663, 9.374, 2.724], [6.053, 4.654, 1.471], [2.014, 6.877, 6.695], [0.855, 7.158, 0.049], [2.274, 1.035, 6.414], [4.029, 5.272, 8.049], [6.248, 3.821, 5.479], [3.681, 0.101, 9.774], [9.917, 10.719, 7.796], [6.216, 2.618, 2.973], [3.626, 8.41, 7.967], [7.312, 2.368, 0.767], [1.836, 0.531, 1.937]], "Si": [[6.327, 0.516, 8.001], [5.773, 2.608, 4.565], [4.729, 6.999, 0.438], [3.828, 1.533, 6.466], [4.461, 8.082, 3.337], [2.939, 4.264, 7.387], [2.135, 7.458, 5.059], [7.654, 8.864, 7.104], [3.01, 3.547, 4.358], [4.534, 5.141, 1.92], [4.83, 0.97, 10.54], [9.247, 1.3, 8.111], [7.434, 9.135, 4.111], [10.479, 8.101, 0.326], [10.493, 1.373, 10.597], [7.813, 0.743, 5.686], [7.156, 3.538, 1.93], [10.735, 9.768, 9.047], [0.03, 3.705, 8.767], [7.47, 2.49, 10.004], [8.238, 6.984, 5.786], [0.282, 10.896, 2.159], [2.177, 8.505, 7.259]]}}, "structure_relaxed_by_dft": {"cubic_cell_side_angstrom": 10.892, "positions_angstrom": {"Ca": [[8.699, 1.378, 2.914], [4.833, 9.09, 6.188], [7.986, 10.35, 0.125], [5.44, 0.09, 2.706], [7.491, 6.424, 2.135], [5.035, 5.791, 5.996], [10.21, 8.273, 3.211], [7.924, 6.443, 9.194], [2.073, 1.493, 8.846], [2.438, 6.524, 9.42], [10.609, 9.49, 5.947], [5.043, 9.128, 9.496], [10.795, 6.334, 7.228], [8.039, 3.764, 6.981], [2.315, 10.787, 4.114], [4.987, 3.996, 9.738], [1.913, 6.389, 2.043], [10.48, 4.793, 3.802], [1.988, 2.913, 1.438], [2.35, 9.869, 0.371], [10.04, 4.768, 0.503], [0.305, 1.836, 5.618]], "N": [[3.603, 4.321, 3.003], [0.336, 2.877, 10.279], [0.839, 6.894, 4.177], [1.469, 4.32, 8.111], [3.821, 5.491, 0.37], [7.341, 4.033, 9.367], [0.856, 8.689, 8.226], [9.588, 8.857, 9.988], [8.849, 1.378, 9.744], [4.985, 6.892, 2.18], [9.113, 7.929, 6.925], [8.536, 4.22, 2.416], [10.859, 10.568, 3.79], [2.147, 9.119, 5.68], [10.179, 2.612, 7.613], [6.086, 1.471, 9.419], [4.974, 0.445, 6.94], [6.882, 9.778, 8.262], [4.09, 2.176, 4.785], [3.787, 7.233, 4.612], [0.55, 0.134, 9.858], [7.688, 1.328, 7.247], [10.029, 0.867, 1.249], [7.776, 9.922, 5.578], [8.156, 7.574, 4.126], [6.691, 7.386, 6.574]], "O": [[3.728, 2.775, 7.59], [1.479, 3.006, 4.147], [4.101, 2.293, 0.27], [3.627, 8.089, 10.865], [8.96, 5.48, 5.802], [9.391, 7.195, 1.238], [5.758, 8.972, 3.981], [7.705, 10.061, 2.761], [0.286, 9.224, 1.394], [9.99, 5.085, 8.978], [3.039, 4.464, 5.733], [9.051, 1.59, 5.074], [5.602, 10.749, 0.567], [6.53, 1.144, 4.728], [6.126, 7.203, 10.547], [0.705, 4.659, 1.932], [3.648, 9.359, 2.726], [6.03, 4.628, 1.435], [2.041, 6.867, 6.707], [0.811, 7.077, 0.044], [2.263, 1.039, 6.407], [4.031, 5.267, 8.045], [6.244, 3.821, 5.449], [3.677, 0.12, 9.771], [9.911, 10.687, 7.744], [6.186, 2.615, 2.942], [3.632, 8.421, 7.985], [7.32, 2.342, 0.758], [1.774, 0.552, 1.908]], "Si": [[6.311, 0.517, 7.973], [5.76, 2.602, 4.539], [4.705, 6.989, 0.445], [3.822, 1.531, 6.446], [4.454, 8.064, 3.337], [2.94, 4.256, 7.38], [2.149, 7.445, 5.072], [7.645, 8.846, 7.062], [3.0, 3.54, 4.35], [4.513, 5.119, 1.905], [4.834, 0.994, 10.526], [9.23, 1.286, 8.078], [7.43, 9.108, 4.076], [10.442, 8.069, 0.307], [10.456, 1.355, 10.575], [7.814, 0.74, 5.662], [7.138, 3.523, 1.906], [10.705, 9.747, 9.018], [0.024, 3.698, 8.764], [7.468, 2.477, 9.971], [8.225, 6.948, 5.76], [0.242, 10.846, 2.148], [2.184, 8.503, 7.266]]}}, "run_times": ["melt and quench on the learned potential PET-MAD-S 1.6 (with VASP's single points, to correct its pressure), 6 runs (97 to 100 atoms): 4,120 to 7,475 s each on 4 vCPUs (AMD EPYC, Intel Xeon).", "r²SCAN+rVV10 relaxation in VASP, 6 runs (97 to 100 atoms): 238 to 3,129 s each on 16 vCPUs (AMD EPYC, Intel Xeon).", "r²SCAN response to a field in VASP, 4 runs (97 to 100 atoms): 691 to 1,598 s each on 16 vCPUs (AMD EPYC, Intel Xeon).", "r²SCAN+rVV10 force constants in VASP, 4 runs (97 to 100 atoms): 441 to 959 s each on 16 vCPUs (AMD EPYC).", "r²SCAN+rVV10 elastic constants in VASP, 6 runs (97 to 100 atoms): 579 to 1,078 s each on 16 vCPUs (AMD EPYC, Intel Xeon).", "HSE06 levels in VASP, 4 runs (97 to 100 atoms): 118 to 286 s each on 16 vCPUs (AMD EPYC).", "r²SCAN optical spectrum in VASP, 4 runs (97 to 100 atoms): 553 to 842 s each on 16 vCPUs (AMD EPYC, Intel Xeon)."]}